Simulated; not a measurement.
{"formula": "IrZn4", "space_group": "I4/m", "property": "plasma frequency and Fermi velocity", "method": {"name": "r²SCAN", "program": "The DFT code and BoltzTraP2 26.3.1", "known_error": "In our tests on 28 metals, its plasma frequencies missed the measured ones by 13% in the median and were mostly too high, most of all in the magnets Fe and FeSn, at 1.7 and 2.6 times the measured."}, "notes": ["BoltzTraP2 interpolated the bands from 1155 irreducible k-points. The sums over the Fermi surface are at 300 K, without spin–orbit coupling. The plasma frequency is Drude's, unscreened. All electrons are taken to have one mean free path λ, which isn't calculated. Correlations that make electrons heavier are left out."], "caution": "The crystal's structure or ground state is in some doubt; see the notes after the results.", "values": {"plasma_frequency_eV": 5.14, "rms_fermi_velocity_1e5_m_per_s": 6.71, "resistivity_times_mean_free_path_1e-16_ohm_m2": 12.9, "lowest_plasma_frequency_eV": 4.86, "highest_plasma_frequency_eV": 5.66, "resistivity_times_mean_free_path_along_best_axis_1e-16_ohm_m2": 11.7, "resistivity_times_mean_free_path_along_worst_axis_1e-16_ohm_m2": 13.6}, "structure": {"cell": {"a": 6.052, "c": 3.755}, "sites": [["Ir", "2a", 0, 0, 0], ["Zn", "8h", 0.2057, 0.3952, 0]], "relaxed_in": "r²SCAN", "starting_structure": "a calculated one from the Alexandria database"}, "ground_state": {"method": "r²SCAN", "program": "dft", "energy_above_hull_meV_per_atom": 38, "magnetic_order": "none"}, "notes_on_the_results": {"notes": ["The plasma frequency is 4.86 eV in the ab plane and 5.66 along c, with a root mean square of 5.14. On their own k-mesh, these sums have 0.31 states per eV and atom at the Fermi level.", "The resistivity times λ is 13.6 × 10⁻¹⁶ Ω m² in the ab plane and 11.7 along c, with a harmonic mean of 12.9.", "The remaining notes are on the crystal's structure and ground state.", "Another structure of this formula, one built by analogy with a form of LiZn₄, in space group C2/c, lies 38 meV per atom below the crystal."]}, "run_times": {"this_property": ["r²SCAN single point with band energies, 4 runs (5 atoms, 768 k-points): from 11 s (bands at 168 k-points) to 21 s (bands at 320 k-points) on 4 vCPUs, summing to 62 s.", "r²SCAN single point with band energies (5 atoms, 768 k-points, bands at 1,155 k-points): 8 s on 16 vCPUs (AMD EPYC).", "BoltzTraP2, band interpolation and Boltzmann transport, 3 runs (5 atoms, 4 bands): from 7 s (168 irreducible k-points) to 17 s (1,155 irreducible k-points) on 4 vCPUs (AMD EPYC), summing to 32 s.", "Together these used 8.4 vCPU-minutes."]}}